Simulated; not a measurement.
{"formula": "AgI3O8", "space_group": "Pnc2", "property": "point defect", "of": {"defect": "Cl on O's site", "site": ["O", "4c", 0.079, 0.2454, 0.4124]}, "method": {"name": "r²SCAN supercell at one k-point, searched from several starting structures in PBEsol, corrected for its size, and set against HSE06's band edges", "program": "VASP 6.6.1, with our DFT code for the band edges and the permittivity, and pydefect 0.10.1 for the correction"}, "notes": ["The remaining notes are on the crystal's structure and ground state.", "r²SCAN puts Cu's and Ag's filled d levels too high, so such a compound's gap is typically 0.8 to 1.5 eV too narrow, and can close.", "With spin–orbit coupling a gap in r²SCAN is usually too narrow, so it needn't be nearer the real one than the gap without."], "caution": "Some of these results are doubtful; see the notes after them.", "values": {"host_band_gap_eV": 3.73, "stable_charges": [1, -1], "transition_levels": [{"charges": "+1/-1", "above_valence_band_eV": 1.94, "below_conduction_band_eV": 1.79}], "formation_energy_with_fermi_level_at_valence_band_top_eV": {"+1": 0.25, "0": 2.31, "-1": 4.12}, "formation_energy_with_fermi_level_in_mid_gap_eV": 2.12, "growth_for_these_energies": {"chemical_potentials_from_elements_at_0_K_eV": {"Cl": -1.2, "O": 0.0}, "in_equilibrium_with": ["Cl₂ gas at 1000 K and 1 bar", "solid AgIO₃ from the Materials Project"]}, "capture_of_a_carrier": {"charge_before": 0, "captures": "electron", "zero_phonon_line_eV": 1.91, "relaxation_energy_eV": 0.84, "mean_phonon_energy_meV": 46, "huang_rhys_factor": null, "classical_barrier_to_nonradiative_capture_eV": 0.34, "emission_peak_if_radiative_eV": 1.07, "emission_width_at_300_K_eV": 0.55}}, "structure": {"cell": {"a": 8.19, "b": 8.168, "c": 11.74}, "sites": [["Ag", "2a", 0, 0, 0], ["Ag", "2b", 0.5, 0, 0.028], ["I", "2a", 0, 0, 0.5731], ["I", "2b", 0.5, 0, 0.4507], ["I", "4c", 0.2542, 0.2192, 0.8221], ["I", "4c", 0.2717, 0.7445, 0.705], ["O", "4c", 0.0526, 0.1655, 0.67], ["O", "4c", 0.079, 0.2454, 0.4124], ["O", "4c", 0.2348, 0.5689, 0.6152], ["O", "4c", 0.2336, 0.5903, 0.0877], ["O", "4c", 0.2755, 0.0031, 0.8461], ["O", "4c", 0.3331, 0.5445, 0.8531], ["O", "4c", 0.4188, 0.2387, 0.4379], ["O", "4c", 0.4876, 0.7382, 0.1822]], "relaxed_in": "r²SCAN", "starting_structure": "a measured one from the Crystallography Open Database"}, "ground_state": {"method": "r²SCAN", "program": "our DFT code", "energy_above_hull_meV_per_atom": 0, "magnetic_order": "none"}, "notes_on_the_results": {"notes": ["Charges from +1 to −1 were calculated, in a supercell of 96 atoms whose images lie 11.6 Å apart. There, at one mean-value k-point, away from Γ, VASP relaxed twelve defect structures with PBEsol, and then, with r²SCAN, the best at each charge that the defect held. A relaxation stops, often at its first step in the second functional, once it is predicted to gain under 4 meV more in the first or 8 meV in the second, and that gain is counted. One that runs out of steps may have up to 50 meV left. The size correction (after Kumagai and Oba) uses a static permittivity of 8 to 22 by axis. Of three sites it is on the one that is lowest at a charge of +1, by 0.58 and 0.67 eV in PBEsol. Its other charges were started only there, and on another site its levels may differ. Of the eight sites that O has, only three were calculated.", "Aligned by the mean electrostatic potential, HSE06's valence-band top lies 0.85 eV below r²SCAN's, and its conduction-band bottom 0.33 eV above r²SCAN's, whose gap is 2.55 eV with the supercell's settings. These values leave out spin–orbit coupling, which narrows the ground state's gap by 0.22 eV. Unless it is said below, a deep level stays put while those edges move, so its depth changes by that edge's shift.", "The level (+1/−1) takes more than one electron at once (negative U), and there the charge 0 lies 0.12 eV higher.", "At a charge of +1, it has 1 I at 2.52 Å, 1 Ag at 2.62 Å and 1 O at 3.03 Å, where O had 1 I at 1.81 Å, 1 Ag at 2.41 Å and 1 O at 2.95 Å, and lies 0.3 Å off the site. At a charge of −1, it has 1 Ag at 2.48 Å and 1 I at 2.69 Å, where O had 2 I at 1.81 to 2.83 Å and 1 Ag at 2.41 Å (of which 1 I is now 3.21 Å away), and lies 0.7 Å off the site, and 2 O atoms have moved 0.9 Å away from the defect's site.", "By these energies the crystal can't form from I₂ and O₂ at 1000 K and 1 bar (−1.06 eV for I and −1.10 eV for O), so the growth that needs the least of those gases is taken, whether or not it is the best.", "At a charge of 0 the defect can capture an electron from the conduction-band bottom, which frees 1.91 eV. The atoms then move, by 5.7 amu^½ Å in mass-weighted distance, and give 0.84 eV to phonons, so the emission peaks at 1.07 eV. Of that relaxation, 0.28 eV is the correction for the cell's size, mostly for the ions' polarisation beyond it. The motion and its forces are only those within the cell. By the forces that set off that motion, the phonons' mean energy is 46 meV, and so the Huang–Rhys factor is 18. That makes the band 0.46 eV wide at half its height in the cold, and 0.55 eV at 300 K. The two states' parabolas cross 0.34 eV up, which is the classical barrier to capture without light. Any error in HSE06's gap passes into these energies. This capture is at the level (0/−1), 1.82 eV above the valence-band top and 1.91 eV below the conduction-band bottom. That isn't among the levels above, since the state at a charge of 0 misses being stable by 0.12 eV where it comes nearest. In that state, with one unpaired electron and 59% of the atoms' spin on one I and one O, it has 1 Ag at 2.50 Å and 2 I at 2.84 to 2.89 Å, where O had 2 I at 1.81 to 2.83 Å and 1 Ag at 2.41 Å, and lies 0.6 Å off the site. Stiff modes rule the phonons' mean energy, and far softer ones the atoms' motion, so that Huang–Rhys factor can't be trusted. The electron is taken from its band's edge, though by this method it first traps itself in this crystal, by 1.18 eV, which would lower the zero-phonon line by as much. In our tests in GaN, this method's emission peaks were 0.15 to 0.9 eV too low.", "Only the nearest neighbours are listed, so longer bonds may be left out. HSE06 often makes so wide a gap too narrow, by a few tenths of an eV or, in the widest, by over 2 eV, so levels may lie further from one edge or both than is given, and one just inside the true gap may be missed. The edges' error also passes into the formation energies of charged states, and of those with a shallow or localised carrier.", "The remaining notes are on the crystal's structure and ground state.", "The ground state's band edges weren't searched for again with spin–orbit coupling, so its gap with that may be too wide."], "on_the_method": {"known_error": "Twenty donors' levels were 0.15 eV from measured ones on average, but the seven deeper than 0.1 eV were 0.4 off and the worst 1.4; formation energies were 0.5 eV off for Schottky and Frenkel pairs, nearly all in halides, and a like calculation of neutral oxygen vacancies was 0.8 eV off."}}, "run_times": {"this_property": ["Our DFT code, r²SCAN single point (48 atoms, 18 k-points): 40 s on 4 vCPUs (AMD EPYC).", "Our DFT code, HSE06 single point with band energies (48 atoms, 18 k-points, bands at 2 k-points): 9.1 min on 32 vCPUs (AMD EPYC).", "Our DFT code, r²SCAN single point with band energies (48 atoms, 24 k-points, bands at 4 k-points): 23 s on 16 vCPUs (AMD EPYC).", "Our DFT code, r²SCAN DFPT Γ-point phonons, permittivity and Born charges with their ground state (48 atoms, 24 k-points, further k-points of its own for the field's response): 8.5 min on 16 vCPUs (AMD EPYC).", "pydefect, finite-size charge corrections, 13 runs: 2 to 3 s each on 4 vCPUs, summing to 32 s.", "Its runs, timed or not, include those on the perfect crystal, and any on an element, but not those behind its hull of competing phases."]}}